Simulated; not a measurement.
{"formula": "Mg2GaSn2", "space_group": "Cmc2_1", "property": "relaxed structure and formation energy", "method": {"name": "r²SCAN", "program": "dft", "known_error": "On alloys and other crystals with few anions or none in our tests, it missed measured formation enthalpies by 0.05 eV per atom and volumes by 1.5% on average. Its competing phases and elements may have used any of our builds. Put on one zero, their energies agreed within 0.13 meV per atom in nine of ten, but about one magnetic run in fifty ended in another state."}, "notes": ["A learned potential took the relaxation's first steps, and DFT finished it. No distortion of lower symmetry was looked for, except any that an order of spins or orbitals brings, so the crystal may be unstable against one.", "The values with spin–orbit coupling rest on a further run, with no atom moved. All the others leave it out.", "The hull is built from a list of measured and predicted phases of these elements, in the same method. Most of those were relaxed by a learned potential and then loosely by DFT, which in a few left the potential's cell as it was.", "The states at the Fermi level are averaged over about 0.1 eV.", "A label such as Mg1 counts that element's sites, in the structure's order.", "The formation energy is relative to hcp Mg, α-Ga and grey Sn.", "Our list of phases has no other structure of this formula, so none was compared.", "r²SCAN puts grey tin, the reference for Sn, about 0.1 eV per atom too far below white tin, the metal (against the real difference in Mehl et al., arXiv:2010.07168). So a metal's formation energy can be about 0.1 eV too high for each Sn atom, as our fit to measured intermetallics also finds, with a wide scatter. That changes its energy above the hull only where elemental Sn is a competing phase."], "structure": {"cell": {"a": 4.573, "b": 16.399, "c": 6.116}, "sites": [["Mg", "4a", 0, 0.0976, 0], ["Mg", "4a", 0, 0.2989, 0.2315], ["Ga", "4a", 0, 0.102, 0.5089], ["Sn", "4a", 0, 0.3181, 0.7402], ["Sn", "4a", 0, 0.4958, 0.2645]], "relaxed_in": "r²SCAN", "before_relaxation": {"source": "a calculated one from the Alexandria database", "space_group": "Cmc2_1", "cell": {"a": 4.672, "b": 16.14, "c": 6.244}, "sites": [["Mg", "4a", 0, 0.0994, 0], ["Mg", "4a", 0, 0.3019, 0.2278], ["Ga", "4a", 0, 0.1041, 0.5034], ["Sn", "4a", 0, 0.3124, 0.735], ["Sn", "4a", 0, 0.4956, 0.2667]]}}, "values": {"formation_energy_eV_per_atom": 0.004, "energy_above_hull_meV_per_atom": 167, "cohesive_energy_eV_per_atom": 2.55, "band_gap_eV": 0.0, "states_at_fermi_level_per_eV_per_atom": 0.33, "unenhanced_sommerfeld_coefficient_mJ_per_K2_per_mol_of_atoms": 0.78, "density_g_per_cm3": 5.15, "volume_Å3_per_atom": 22.93, "magnetic_order": "none", "formation_energy_with_spin_orbit_eV_per_atom": 0.004, "band_gap_with_spin_orbit_eV": 0.0, "states_at_fermi_level_with_spin_orbit_per_eV_per_atom": 0.33, "dimensions_of_bonding": 3, "is_polar": true, "nearest_neighbours_Å": {"Mg–Sn": 2.99, "Mg–Ga": 3.0, "Sn–Sn": 3.05}, "neighbours": {"Mg1": "3 Ga (1 at 3.00, 1 at 3.11 and 1 at 3.27 Å), 6 Sn (2 at 3.05, 2 at 3.11 and 2 at 3.26 Å) and 3 Mg (2 at 3.29 and 1 at 3.59 Å)", "Mg2": "5 Sn at 2.99 to 3.24 Å, 2 Ga at 3.12 Å and 3 Mg (2 at 3.29 and 1 at 3.59 Å)", "Ga": "5 Mg at 3.00 to 3.27 Å and 6 Sn (2 at 3.11, 2 at 3.20 and 2 at 3.24 Å)", "Sn1": "6 Mg at 2.99 to 3.13 Å, 1 Sn at 3.05 Å and 2 Ga at 3.11 Å", "Sn2": "3 Sn (1 at 3.05 and 2 at 3.06 Å), 5 Mg (2 at 3.11, 1 at 3.24 and 2 at 3.26 Å) and 4 Ga (2 at 3.20 and 2 at 3.24 Å)"}, "lowest_mixture_of_other_formulas": [{"formula": "Mg2Sn", "space_group": "Fm-3m", "share_of_atoms": 0.48, "formation_energy_eV_per_atom": -0.26, "structure_is_from": "the Materials Project"}, {"formula": "Mg2Ga5", "space_group": "I4/mmm", "share_of_atoms": 0.28, "formation_energy_eV_per_atom": -0.137, "structure_is_from": "the Materials Project"}, {"formula": "Sn", "share_of_atoms": 0.24}], "energy_above_that_mixture_meV_per_atom": 167}, "notes_on_the_results": {"notes": ["No moments survive from a start with parallel spins."]}, "run_times": {"relaxation_and_ground_state": ["The learned potential PET-MAD, first guess at the structure, which DFT may not use (10 atoms): 12 s on 4 vCPUs (Intel Xeon).", "r²SCAN single point, 4 runs (10 atoms): from 7 s (162 k-points, light settings) to 59 s (360 k-points) on 4 vCPUs, summing to 2.2 min.", "r²SCAN relaxation (10 atoms, 162 k-points, 6 steps): 12 s on 16 vCPUs (AMD EPYC).", "r²SCAN single point with band energies (10 atoms, 200 k-points, bands at 190 k-points): 18 s on 16 vCPUs (AMD EPYC).", "r²SCAN single point with density of states (10 atoms, 100 k-points, 800-point k-mesh for the density of states): 17 s on 16 vCPUs (AMD EPYC).", "r²SCAN+SOC single point with density of states (10 atoms, 100 k-points, 800-point k-mesh for the density of states): 37 s on 16 vCPUs (AMD EPYC).", "Together these used 32 vCPU-minutes."]}}